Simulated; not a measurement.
{"step": "SiH(CH3)3* → SiH(CH3)2* + CH3*", "covered_by": "N(CH3)2*, 5 in the cell, or 4.5 a nm²", "face": "Mo(110)", "about": "Part of a network of reactions for the thermal atomic layer deposition of Mo on itself. The slab was cut from the crystal at rev-vdW-DF2's lattice (a = 3.149 Å), and is 6.7 Å thick, with its lowest 50% of atoms held. In rev-vdW-DF2's tests of this slab with Cl, CO and an adatom, a finer k-mesh than the energies' moved an energy of adsorption by up to 0.03 eV (1.5%), a wider cell (where the site was the same) by 0.02 eV (0.8%), and more held layers by 0.02 eV (0.9%), where the percentages are of those energies' mean size. ", "method": "Plane-wave PAW DFT in our DFT code. rev-vdW-DF2 made the structures and vibrations, from starts that learned potentials proposed, and r²SCAN+rVV10, optB88-vdW and RPBE are single points on those structures. optB88-vdW is close kin to rev-vdW-DF2, so their agreement shows little. RPBE has no dispersion, so it binds large fragments too weakly, to the slab and to each other. A star marks what is adsorbed. Energies are electronic, with no zero-point energy unless they say so. PET-MAD ran with D3 dispersion. The slab is Mo64, with its lowest 32 atoms held, in a cell of 1.12 nm² by 27.5 Å, with a dipole correction. Its k-mesh is 2×2 shifted for structures and 3×3 for energies, which are extrapolated from a Gaussian smearing of 0.2 eV. Each energy had a search for lower electronic states. rev-vdW-DF2's also tested for a magnet, and the other methods have spin only where it found one. In a bond or a structure the slab's atoms are marked (s) and the layer's (l), and z is from the slab's highest atom under the layer alone. Atoms count as bonded within 1.22 times the sum of their covalent radii plus 0.1 Å, and hollows of different stacking aren't told apart. Wavenumbers are with the slab held still, so by the reduced mass the stretch of a bond to one of its atoms is too low, by up to about half where that atom is much the lighter. The layer is held still too, so the stretch of a heavy atom's bond to one of its light atoms can be several times too low. The layer's copies are spectators, and whatever the equation names is added to them. Every structure has that same count, which stay whole on the slab but are arranged anew, and its energy is taken against the layer alone, as its own search arranged it, which needn't be the lowest way. What is added can squeeze the spectators into the rest of a small cell, which can cost more than on a wide face at this coverage. Only a metal atom that is added, bare or in a complex, may bond to spectators, and not if one of its ligands is their like. Any other bond to one counts as another species, and so as another step. Whether such a layer would form, or last at a process's temperature, isn't tested here. Each reactant and product is at its lowest found, in a cell of its own with the whole layer. But SiH(CH3)3* was sought by landing the free molecule, so a lower form may lie behind a barrier. A path may pass through such a form, and the values still count from the given one.", "the_layer_alone_in_rev-vdW-DF2": {"copies_by_their_bonds": {"N to 2 Mo": 3, "H to 1 Mo; N to 2 Mo": 2}}, "search": "The learned potential PET-MAD began 18 scans and 40 guesses with the bonds half made, tried tops in 112 further arrangements of the spectators, and refined the lowest. DFT tried 3 of its lowest paths, and a lower one may exist. Moves between sites, of the spectators too, are taken to be faster than the step.", "known_errors": ["Against 15 barriers of small molecules on Ru, Rh, Ir and NiAl, derived from measurements (three are those of functionals that match molecular beams, one of them RPBE), the mean absolute error was 0.41 eV (46% of the mean size) in rev-vdW-DF2, 0.50 (55%) in r²SCAN+rVV10, 0.35 (39%) in optB88-vdW and 0.16 (18%) in RPBE. On average rev-vdW-DF2 put the 7 from the gas 0.56 eV (77%) too low, the 5 splittings on the surface 0.29 eV (31%) too low and the 3 recombinations 0.28 eV (22%) too high. In rev-vdW-DF2, 29 differences between them of over 0.2 eV (0.87 on average) were 58% off, and 86% had the right sign. So rev-vdW-DF2 missed our pass mark (0.2 eV and 25%, with differences under 50% off and 85% right in sign). RPBE met it. Trends between faces are barely tested. No measured case had a halogen, a precursor or a large ligand, or was on Mo or a silicide.", "That check is of clean faces. Among spectators only two values were checked, water's binding among O on Ru and CO's barrier to burning among O on Rh (with 0.44 of a layer, against the measured 0.5), and the mean absolute error was 0.18 eV (20% of the mean size) in rev-vdW-DF2, 0.33 (37%) in r²SCAN+rVV10, 0.18 (21%) in optB88-vdW and 0.27 (30%) in RPBE. These are too few for a pass.", "A lower arrangement may exist. A fragment that is no step's reactant has seldom had such a start.", "Of 161 random states and tops on covered faces, a search twice as long from another seed found one lower by over 0.1 eV for 29 (18%), by 1.12 eV at most, and only a higher one for 25. It found one for 1 of the 2 that had none.", "In 14 random cases with no spin in the narrower cells, VASP's r²SCAN+rVV10 gave the saddles' heights over their two ends within 0.008 eV of this program's on average (1.0% of their mean size), and 0.04 eV at worst."], "outcome": "The top is a saddle that was converged on DFT's forces, with a negative curvature along its mode. DFT relaxations from its two sides gave the structures before and after it. Those could stop at 0.05 eV/Å, so either may be a shelf and no true minimum.", "top_above_the_reactants_eV": {"covered": {"rev-vdW-DF2": 1.97, "r²SCAN+rVV10": 2.05, "optB88-vdW": 2.02, "RPBE": 2.87, "range": "0.90 eV, 40% of their mean size (0.08 eV without RPBE)"}, "clean": {"rev-vdW-DF2": 0.67, "r²SCAN+rVV10": 0.61, "optB88-vdW": 0.88, "RPBE": 1.19}}, "top_above_the_free_molecule_eV": {"covered": {"rev-vdW-DF2": 1.62, "r²SCAN+rVV10": 1.68, "optB88-vdW": 1.53, "RPBE": 3.08, "range": "1.55 eV, 78% of their mean size (0.15 eV without RPBE)", "signs": "agree"}, "clean": {"rev-vdW-DF2": 0.25, "r²SCAN+rVV10": 0.07, "optB88-vdW": 0.39, "RPBE": 1.62}}, "rates": {"about": "By transition-state theory, at kT/h over the highest in free energy of the top and the two sides, with no tunnelling, diffusion or count of equivalent paths. Where two fragments meet, a constant is per site, and is to be multiplied by both coverages. The adsorbate's atoms vibrate harmonically on a rigid slab, with imaginary modes and those under 50 cm⁻¹ raised to that, which understates the entropy of what is loosely bound. They leave out the layer's own vibrations and the entropy of its arrangements. The products apart have no energy here, so no rise to them is counted.", "°C": [200, 300, 400], "forward": {"rev-vdW-DF2_zero_point_change_to_the_top_eV": -0.12, "rev-vdW-DF2_prefactor_over_the_top_at_300_°C_per_s": "6.5e+11", "log10_rate_constant_per_s": {"rev-vdW-DF2": [-7.9, -4.4, -2.0], "r²SCAN+rVV10": [-8.9, -5.2, -2.7], "optB88-vdW": [-8.5, -4.9, -2.4], "RPBE": [-17.6, -12.4, -8.8], "range": [9.7, 8.0, 6.8], "range_without_RPBE": [1.0, 0.8, 0.7]}}, "from_the_gas": {"about": "Of an ideal gas that is trapped at every collision, and then either leaves or takes this step, on 15 sites a nm². It assumes a free way to where the path begins, which may be a ready hole in the layer, so the real chance may be orders of magnitude lower.", "collisions_per_site_and_s_at_10_Pa": [9400.0, 8500.0, 7900.0], "log10_chance_per_collision_if_the_way_in_is_free": {"rev-vdW-DF2": [-20.5, -17.5, -15.3], "r²SCAN+rVV10": [-21.1, -18.0, -15.7], "optB88-vdW": [-19.5, -16.7, -14.6], "RPBE": [-36.0, -30.3, -26.2], "range": [16.5, 13.6, 11.6], "range_without_RPBE": [1.6, 1.3, 1.1]}}}, "in_rev-vdW-DF2": {"apart": {"SiH(CH3)3*": "it lies clear of the slab", "CH3*": "C to 3 Mo"}, "along_the_path": {"before": {"eV_against_the_top_on_the_structures_mesh": -1.74, "parting_Si5–C7_Å": 1.88, "bonded": "it lies clear of the slab"}, "top": {"eV_against_the_top_on_the_structures_mesh": 0.0, "parting_Si5–C7_Å": 2.65, "bonded": "C to 2 Mo; H to 1 Mo"}, "after": {"eV_against_the_top_on_the_structures_mesh": -0.32, "parting_Si5–C7_Å": 3.15, "bonded": "C to 3 Mo; H to 1 Mo (×2)"}}, "at_the_top": {"bonds_to_the_slab_Å": {"C7–Mo(s)": [2.31, 2.56], "H8–Mo(s)": [2.13]}, "own_bonds_Å": {"C1–Si5": 1.89, "Si5–H6": 1.51, "Si5–C11": 1.9}, "bader_charge_e": -0.37, "bader_charges_e": {"C1": -0.69, "Si5": 2.06, "C7": -0.47, "C11": -0.68}, "work_function_eV": {"the_layer_alone": 3.07, "with_it": 3.04}, "wavenumbers_cm-1": "278i 44 61 66 99 114 130 157 199 223 236 340 384 561 610 615 657 699 755 773 807 819 842 871 1196 1215 1227 1273 1395 1399 1405 1412 2058 2511 2819 2919 2926 2994 3000 3032 3033 3054", "to_the_nearest_spectators_Å": ["H9–H(l) 1.99", "H10–H(l) 2.19", "H10–H(l) 2.22"], "structure_Å": "C1 0.00 0.00 5.08; H2 0.64 0.89 5.01; H3 -0.17 -0.20 6.15; H4 0.55 -0.85 4.66; Si5 -1.66 0.29 4.22; H6 -2.49 -0.96 4.32; C7 -1.22 -0.13 1.64; H8 -2.07 0.62 1.77; H9 -1.41 -1.12 2.08; H10 -0.22 0.29 1.89; C11 -2.58 1.62 5.23; H12 -2.02 2.57 5.25; H13 -2.67 1.26 6.27; H14 -3.58 1.82 4.84; Mo(s) -2.36 0.31 -0.32; Mo(s) 0.36 0.22 -0.33; H(l) 0.04 -2.12 2.98; H(l) 0.78 2.08 2.67; H(l) 1.62 -0.91 2.16"}}, "notes": ["The two faces' tops are bound in unlike ways, so their difference includes a change of path.", "In RPBE the reactant lies above the free molecule at this structure, so barriers and rates from that state mean little there."], "doubts": ["Some of these results are doubtful; see the notes after them."], "notes_on_the_results": {"doubts": ["In rev-vdW-DF2 2 of 5 starts of SiH(CH3)3* on the clean face didn't stay as they were. The lowest of those became Si(CH3)3* + H*, 1.54 eV below the given state, which may be short-lived.", "On PET-MAD 35 of 112 starts of SiH(CH3)3* on the clean face broke up, so it may split as it lands. Its state is only the lowest that stayed whole.", "Past the top one product has yet to bond to the surface. DFT didn't follow the rest of the way, so the barrier may be too low."]}, "run_times": ["a search for a fragment's layers with the learned potential PET-MAD (136 atoms): 2,316 s on 16 vCPUs (AMD EPYC).", "anneals by molecular dynamics, and relaxations with a learned potential, and not DFT (109 atoms): 113 s on one shared H100.", "relaxations with a learned potential, and not DFT (109 atoms): 2 s on one shared H100.", "rev-vdW-DF2 relaxation of a slab in our DFT code, 5 runs (109 atoms): 74 to 473 s each on 16 vCPUs (AMD EPYC, Intel Xeon).", "rev-vdW-DF2 single point on a slab in our DFT code, with a search for lower electronic states, 4 runs (109 to 123 atoms): 34 to 453 s each on 16 vCPUs (AMD EPYC).", "a search for a fragment's poses with the learned potential PET-MAD (78 atoms): 502 s on 16 vCPUs (Intel Xeon).", "a search for a step's saddles with the learned potential PET-MAD, 2 runs (78 to 123 atoms): 1,346 to 3,096 s each on 16 vCPUs (AMD EPYC, Intel Xeon).", "a search for a fragment's poses among spectators with the learned potential PET-MAD (123 atoms): 637 s on 16 vCPUs (AMD EPYC).", "rev-vdW-DF2 search for a saddle and its ends in our DFT code, with the learned potential PET-MAD choosing the steps (123 atoms): 1,611 s on 16 vCPUs (Intel Xeon).", "r²SCAN+rVV10 single point on a slab in our DFT code, with a search for lower electronic states, 2 runs (109 to 123 atoms): 220 to 282 s each on 16 vCPUs (AMD EPYC).", "optB88-vdW single point on a slab in our DFT code, with a search for lower electronic states, 2 runs (109 to 123 atoms): 67 to 78 s each on 16 vCPUs (AMD EPYC).", "RPBE single point on a slab in our DFT code, with a search for lower electronic states, 2 runs (109 to 123 atoms): 77 s each on 16 vCPUs (AMD EPYC, Intel Xeon).", "rev-vdW-DF2 force constants of an adsorbate by finite differences in our DFT code, 3 runs (123 atoms): 444 to 534 s each on 16 vCPUs (AMD EPYC)."]}